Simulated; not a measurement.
{"formula": "Tm5S7", "space_group": "C2/m", "property": "optical response and colour of a metal", "method": {"name": "r²SCAN", "program": "our DFT code", "known_error": "In our tests on 21 metals, its reflectance near 633 nm missed the measured one by 4 percentage points in the median, but by 19 to 28 in copper, TiN and AuAl₂, and in an earlier test by 38 in VN."}, "notes": ["The spectrum is that of independent particles, without local fields or spin–orbit coupling. The free electrons' damping isn't calculated, but taken as 0.1 eV. The transitions between bands are smeared by 0.1 eV, and their lifetimes, which would smooth peaks and dips, are left out.", "A reflectance is a flat surface's at normal incidence, and the colour is that of its mirror reflection in daylight. They and ε are means over polarisations. The film is free-standing and has that mean ε, and the sunlight is AM1.5G. The sphere is far smaller than the wavelength, and a value for a range is a mean over photon energy. The dip is the lowest clear local minimum from 390 to 750 nm, and its place is only rough.", "The 4f electrons of Tm are held in the core, so every transition from or to them is missing.", "The lowest plasmon is taken as the first energy at which ε₁ rises through zero with an ε₂ under 2, or under 5 if that zero is sharp. The strongest peak of energy loss can lie far higher.", "The remaining notes are on the crystal's structure and ground state.", "Tm is calculated as trivalent, with its 4f electrons held in the core, so their moment and levels are left out. Its PAW file is pslibrary's, regenerated with an added f projector that was set by agreement with VASP."], "values": {"unscreened_plasma_energy_of_free_electrons_eV": 2.27, "least_unscreened_plasma_energy_over_polarisations_eV": 0.99, "polarisation_of_plasmon_and_onset": "in the direction in which the crystal conducts best", "lowest_plasmon_eV": 1.28, "interband_onset_eV": null, "width_of_clear_window_above_plasmon_eV": 0.16, "reflectance_percent": {"450 nm": 19, "550 nm": 14, "633 nm": 14, "650 nm": 14}, "permittivity_at_633_nm": {"ε1": 4.2, "ε2": 1.6}, "dip_in_reflectance": {"wavelength_nm": 580, "reflectance_percent": 14}, "interband_ε2": {"0.5 eV": 1.4, "0.75 eV": 3.7, "1 eV": 4.3, "1.25 eV": 3.2, "1.5 eV": 3.0, "2 eV": 1.4, "3 eV": 0.45, "5 eV": 8.6}, "colour_CIELAB": {"L*": 45, "a*": 2, "b*": -9, "C*": 9}, "sunlight_absorbed_by_an_opaque_piece_percent": 77, "daylight_through_a_10_nm_film_percent": 87, "width_of_hyperbolic_range_eV": 0.58, "absorption_of_a_small_sphere_in_water_um2_per_um3": {"400 to 700 nm": 2.9, "700 to 1350 nm": 11}, "mean_interband_ε2_from_800_to_2500_nm": 3.3}, "structure": {"cell": {"a": 12.605, "b": 3.736, "c": 11.434, "beta": 104.54}, "sites": [["Tm", "2a", 0, 0, 0], ["Tm", "4i", 0.1117, 0, 0.4215], ["Tm", "4i", 0.2998, 0, 0.1872], ["S", "2d", 0, 0.5, 0.5], ["S", "4i", 0.0413, 0, 0.7851], ["S", "4i", 0.259, 0, 0.6467], ["S", "4i", 0.3412, 0, 0.9484]], "relaxed_in": "r²SCAN", "starting_structure": "a calculated one from the Materials Project"}, "ground_state": {"method": "r²SCAN", "program": "our DFT code", "energy_above_hull_meV_per_atom": 5, "magnetic_order_without_4f_moments": "none"}, "notes_on_the_results": {"notes": ["The free electrons' plasma energy is 2.27 eV (3.4 along b, 1.6 at 8° from a and 1.0 nearly perpendicular to the ab plane). The plasmon is given for light polarised in the direction in which the crystal conducts best. With the transitions between bands, the lowest plasmon lies at 1.28 eV, where that polarisation's ε₁ rises through zero and ε₂, with the free electrons' part, is 1.4.", "Up to 8 eV, the mean ε₂ of the transitions between bands has local peaks of 4.4 at 1.0 eV and 8.6 at 6.0 eV. For light polarised in the direction in which the crystal conducts best, the ε₂ of the transitions between bands is already over 1 at 0.3 eV, the lowest energy that is looked at, so no onset is given. But it falls under 1 higher up. Counting only energies below 5 eV, it stays there longest from 2.12 eV, and that stretch ends at 3.33 eV. It stays under 1 from the plasmon up to 1.44 eV, which is a clear window of 0.16 eV.", "At 633 nm, depending on the polarisation, the reflectance runs from 11 to 17%, a contrast of 7 points by the unrounded values.", "Between 0.5 and 5 eV, a small sphere of it in water absorbs with its most prominent peak at 1.05 eV, where its cross-section for each volume is 30 μm² per μm³ and ε is −3.4 + 1.5i for the polarisation that absorbs most. The sphere's plasmon needs ε₁ near −3.5 and a small ε₂.", "From 0.40 eV to 0.98 eV the crystal is hyperbolic: ε₁ is negative for one polarisation and positive for another, and in both larger in size than ε₂. The loss matters least at 0.52 eV, where ε is −36 + 8.7i along b and 8.3 + 2.8i at 37° from c. Its lower end is set by the positive ε₁, and just beyond it ε is 2.9 + 3.1i at 38° from c. Its upper end is set by the positive ε₁, and just beyond it ε is 8.9 + 9.1i at 4° from a."]}, "run_times": {"this_property": ["Our DFT code, r²SCAN single point with independent-particle optics (12 atoms, 225 k-points, 99 empty bands): 19 min on 16 vCPUs (AMD EPYC)."]}}